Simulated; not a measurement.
{"formula": "YbSiCl", "space_group": "P-3m1", "property": "band gap", "method": {"name": "HSE06, without phonons or spin–orbit coupling, but for the values that name the coupling", "program": "dft", "known_error": "In our tests HSE06 closed several narrow gaps, of up to 0.3 eV, and an optical one of 0.75 eV. A zero can also be false where the real crystal has a lower symmetry."}, "notes": ["The calculation keeps the crystal's symmetry, so it could miss a gap that needs orbitals or charges to order, or atoms to pair.", "The remaining notes are on the crystal's structure and ground state.", "r²SCAN binds trivalent Yb too weakly, by about 0.6 eV for each Yb atom beyond its usual error, and divalent YbCl₂ by 0.4, in our tests against measurement. It also puts Yb's filled 4f levels too high, which narrows the gap of a compound of divalent Yb or closes it."], "caution": "The crystal's structure or ground state is in some doubt; see the notes after the results.", "values": {"band_gap_eV": 0.0, "band_gap_with_spin_orbit_eV": 0.0}, "structure": {"cell": {"a": 3.932, "c": 10.184}, "sites": [["Yb", "2c", 0, 0, 0.2097], ["Si", "2d", "1/3", "2/3", 0.0295], ["Cl", "2d", "1/3", "2/3", 0.6422]], "relaxed_in": "r²SCAN+rVV10", "starting_structure": "a calculated one from the Alexandria database"}, "ground_state": {"method": "r²SCAN+rVV10", "program": "dft", "energy_above_hull_meV_per_atom": 58, "band_gap_eV": 0.0, "band_gap_with_spin_orbit_eV": 0.0, "magnetic_order": "none"}, "notes_on_the_results": {"notes": ["When HSE06 is made self-consistent with spin–orbit coupling, there is still no gap.", "The remaining notes are on the crystal's structure and ground state.", "Spin–orbit coupling takes the ground state's density of states at the Fermi level from 0.38 to 0.82 per eV per atom. So large a change may come from a sharp peak, and is then unreliable."]}, "run_times": {"this_property": ["HSE06 single point with band energies (6 atoms, 144 k-points, bands at 3 k-points): 61 s on 16 vCPUs (Intel Xeon).", "r²SCAN+SOC single point with band energies (6 atoms, 243 k-points, with a search for the band edges over many further k-points): 12 s on 16 vCPUs (Intel Xeon).", "HSE06+SOC single point with band energies (6 atoms, 144 k-points, bands at 1 k-point): 3.8 min on 16 vCPUs (Intel Xeon).", "r²SCAN single point, 2 runs (6 atoms): 5 s (72 k-points) and 11 s (845 k-points) on 4 vCPUs (Intel Xeon).", "r²SCAN single point with band energies (6 atoms, 400 k-points, bands at 235 k-points): 20 s on 4 vCPUs (Intel Xeon).", "Together these used 82 vCPU-minutes."]}}